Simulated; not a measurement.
{"formula": "Mg4Te3S", "space_group": "Pmn2_1", "property": "point defect", "of": {"defect": "Te on S's site"}, "method": {"name": "r²SCAN+rVV10 supercell at one k-point, searched from several starting structures in PBEsol, corrected for its size, and set against HSE06's band edges", "program": "VASP 6.6.1, with our DFT code for the band edges and the permittivity, and pydefect 0.10.1 for the correction", "known_error": "This sort of defect wasn't checked systematically, but donors' levels deeper than 0.1 eV were 0.4 eV from measured ones on average, and anion vacancies' 0.6 eV, and localised holes were up to 0.8 eV too deep; formation energies were 0.5 eV off for Schottky and Frenkel pairs, nearly all in halides, and a like calculation of neutral oxygen vacancies was 0.8 eV off."}, "notes": ["Charges from +2 to −2 were calculated, in a supercell of 48 atoms whose images lie 10.5 Å apart. There, at one mean-value k-point, away from Γ, VASP relaxed 16 defect structures with PBEsol, and then, with r²SCAN+rVV10, the best at each charge that the defect held. A relaxation stops, often at its first step in the second functional, once it is predicted to gain under 4 meV more in the first or 8 meV in the second, and that gain is counted. One that runs out of steps may have up to 50 meV left. The size correction (after Kumagai and Oba) uses a static permittivity of 7.1 to 7.6 by axis.", "The remaining notes are on the crystal's structure and ground state.", "The gap in r²SCAN+rVV10 is typically 20 to 30% too narrow, by our tests.", "With spin–orbit coupling a gap in r²SCAN+rVV10 is usually too narrow, so it needn't be nearer the real one than the gap without."], "caution": "Some of these results are doubtful; see the notes after them.", "structure": {"cell": {"a": 8.837, "b": 7.648, "c": 7.172}, "sites": [["Mg", "2a", 0, 0.1335, 0], ["Mg", "2a", 0, 0.8259, 0.4546], ["Mg", "4b", 0.2308, 0.6783, 0.0009], ["Te", "2a", 0, 0.1581, 0.6114], ["Te", "4b", 0.2481, 0.3301, 0.1127], ["S", "2a", 0, 0.8285, 0.1112]], "relaxed_in": "r²SCAN+rVV10", "starting_structure": "a calculated one from the Alexandria database"}, "values": {"host_band_gap_eV": 3.34, "stable_charges": [1, 0], "transition_levels": [{"charges": "+1/0", "above_valence_band_eV": 0.14, "below_conduction_band_eV": 3.2}], "formation_energy_with_fermi_level_at_valence_band_top_eV": {"+2": 0.48, "+1": -0.18, "0": -0.05}, "formation_energy_with_fermi_level_in_mid_gap_eV": -0.05, "growth_for_these_energies": {"favours_the_defect": "most", "chemical_potentials_from_elements_at_0_K_eV": {"Te": -0.09, "S": -1.43}, "in_equilibrium_with": ["the phases into which the crystal would decompose, in its place", "solid MgS from the Materials Project", "solid MgTe from the Materials Project"]}, "unpaired_electrons": {"+1": 1, "0": 0}}, "ground_state": {"method": "r²SCAN+rVV10", "program": "our DFT code", "energy_above_hull_meV_per_atom": 28, "magnetic_order": "none"}, "notes_on_the_results": {"notes": ["Aligned by the mean electrostatic potential, HSE06's valence-band top lies 0.30 eV below r²SCAN+rVV10's, and its conduction-band bottom 0.01 eV below r²SCAN+rVV10's, whose gap is 3.05 eV with the supercell's settings. These values leave out spin–orbit coupling, which narrows the ground state's gap by 0.18 eV. Unless it is said below, a deep level stays put while those edges move, so its depth changes by that edge's shift.", "At the level (+1/0) the hole is localised on and around one Te (one with 4 Mg neighbours), though it is at the point of spreading. Its energy is taken from the orbital that it empties, in the distorted cell with that orbital filled, since r²SCAN would spread it out, and moves with the valence-band top from r²SCAN to HSE06. In our tests holes that spread this far over their neighbours came out 0.2 to 0.3 eV too deep in a cell of the usual size.", "At a charge of 0, it has 4 Mg at 2.74 Å, where S had 4 Mg at 2.47 Å. At a charge of +1 the defect has the localised hole. 37% of its orbital is on one Te, with 39% in all on three more Te, up to 4.4 Å away. The first Te's 4 bonds to Mg, of 2.77 Å, lengthen by between 0.04 and 0.18 Å.", "At a charge of +2 it or the atoms near it can rearrange, but the best such structure that was found misses being stable by 0.66 eV where it comes nearest: it has 3 Mg at 2.82 to 2.85 Å and 1 Te at 2.87 Å, where S had 4 Mg at 2.47 Å (of which 1 Mg is now 3.79 Å away), and lies 0.9 Å off the site, and one Te atom has moved 0.8 Å towards the defect's site.", "These energies put the crystal 28 meV per atom above its competing phases of other formulas, which is within the functional's error, so it is taken as level with them, which narrows the chemical potentials' range or fixes them.", "These further numbers aren't settled. The distortion that traps the hole costs 0.39 eV, so that its light would peak at 2.81 eV.", "With the Fermi level less than 0.18 eV above the valence-band top its energy is below zero, so it would form until it had pushed the Fermi level back. When neutral it costs about nothing, so it mixes freely with the host.", "At a charge of +1 the hole is no deeper than so loose a carrier can come out too deep, so it may not be localised at all. An electron that might trap itself beside it wasn't sought. Only the nearest neighbours are listed, so longer bonds may be left out. HSE06 often makes so wide a gap too narrow, by a few tenths of an eV or, in the widest, by over 2 eV, so levels may lie further from one edge or both than is given, and one just inside the true gap may be missed. The edges' error also passes into the formation energies of charged states, and of those with a shallow or localised carrier.", "The remaining notes are on the crystal's structure and ground state.", "Learned potentials relaxed some other structures of this formula and put them higher, and DFT didn't calculate them, so one may still be lower."]}, "run_times": {"this_property": ["Our DFT code, r²SCAN single point, 2 runs (16 atoms): 15 s (24 k-points) and 38 s (96 k-points) on 4 vCPUs (AMD EPYC).", "Our DFT code, r²SCAN single point with band energies (16 atoms, 24 k-points, bands at 57 k-points): 16 s on 16 vCPUs (AMD EPYC).", "Our DFT code, r²SCAN single point with band energies, 2 runs (16 atoms): 25 s (24 k-points, bands at 11 k-points) and 28 s (54 k-points, bands at 4 k-points) on 4 vCPUs (AMD EPYC).", "Our DFT code, HSE06 single point with band energies (16 atoms, 3×3×3 k-mesh, bands at 3 k-points): 2.4 min on 16 vCPUs (AMD EPYC).", "Our DFT code, r²SCAN DFPT Γ-point phonons, permittivity and Born charges with their ground state (16 atoms, 24 k-points, further k-points of its own for the field's response): 1.7 min on 16 vCPUs (AMD EPYC).", "pydefect, finite-size charge corrections, 21 runs: 2 to 5 s each on 4 vCPUs (AMD EPYC), summing to 54 s.", "Its runs, timed or not, include those on the perfect crystal, and any on an element, but not those behind its hull of competing phases."]}}